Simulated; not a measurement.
{"formula": "GdFeO3", "space_group": "Pnma", "property": "relaxed structure and ground state", "method": {"name": "r²SCAN0", "program": "dft", "in_general": "The crystal is relaxed with density functional theory in a plane-wave PAW code, using r²SCAN0, a hybrid of r²SCAN with a quarter of exact exchange, with spin. DFT starts from a learned potential's guess (PET-MAD or PET-OMat) where that lies near the starting structure, and from the starting structure too where the guess goes far. A few collinear magnetic orders are tried wherever a moment survives, and the relaxation keeps the starting symmetry unless such an order lowers it. All this is at 0 K, for perfectly ordered crystals, without zero-point energy, spin–orbit coupling, a Hubbard U or long-range dispersion forces. Here r²SCAN relaxes each crystal first and searches its magnetic orders. r²SCAN0 then relaxes it again on a coarser k-mesh, and its energy is corrected to the usual mesh by the change that r²SCAN shows between the two. In HSE06, where we tested it, that leaves an error of about 2 meV per atom in an insulator, and up to 20 in a metal. Where both functionals give a crystal no moments and a gap of over 0.15 eV, and r²SCAN shows that the coarser mesh displaces its structure, that is corrected in the same way."}, "values": {"volume_Å3_per_atom": 11.36, "density_g_per_cm3": 7.63, "formation_energy_eV_per_atom": -2.966, "band_gap_eV": 5.13, "least_direct_gap_eV": 5.13, "magnetic_order": "antiferromagnetic", "net_spin_moment_μB_per_formula_unit": 0.0, "largest_atomic_spin_moment_μB": 6.9}, "structure": {"cell": {"a": 5.579, "b": 7.643, "c": 5.329}, "sites": [["Gd", "4c", 0.062, 0.25, 0.484], ["Fe", "4a", 0, 0, 0], ["O", "4c", 0.467, 0.25, 0.6008], ["O", "8d", 0.1998, 0.5526, 0.6982]], "relaxed_in": "r²SCAN0", "starting_structure": "a measured one from the Crystallography Open Database", "before_relaxation": {"space_group": "Pnma", "cell": {"a": 5.609, "b": 7.669, "c": 5.349}, "sites": [["Gd", "4c", 0.0629, 0.25, 0.4846], ["Fe", "4a", 0, 0, 0], ["O", "4c", 0.4569, 0.25, 0.6116], ["O", "8d", 0.1979, 0.5521, 0.696]]}}, "measured": ["Measured at an unlisted temperature: a = 5.609 Å, b = 7.669 Å and c = 5.349 Å (Blasco et al., Journal of Solid State Chemistry 179, 898, 2006; COD 1528359). The relaxed volume is 1.2% smaller. In the measured cell, the relaxed fractional coordinates put every atom within 0.09 Å of its measured place."], "notes_on_the_results": {"notes": ["Relaxed GdFeO₃: space group Pnma, 20 atoms in the primitive cell, 11.36 Å³ per atom, 7.63 g/cm³", "Neighbours: Gd has 8 O at 2.28 to 2.69 Å [1 more O at 3.16 Å]. Fe has 6 O (2 at 1.99, 2 at 2.00 and 2 at 2.02 Å) [FeO₆ octahedron]. O1 has 2 Fe at 1.99 Å (147° apart) and 2 Gd at 2.28 and 2.34 Å. O2 has 2 Fe at 2.00 and 2.02 Å (147° apart) and 3 Gd (1 at 2.31, 1 at 2.52 and 1 at 2.69 Å). The shortest Gd–Fe distance is 3.10 Å, Gd–Gd 3.74 Å and Fe–Fe 3.82 Å.", "Formation energy: −2.966 eV per atom, from hcp Gd (space group P6_3/mmc, antiferromagnetic in the lowest state that our search found in r²SCAN0, unlike the real metal), ferromagnetic bcc Fe (space group Im-3m) and O₂ molecules.", "Magnetism: undecided, since the lowest states are too close to rank with confidence. One has a net moment of 3.5 μB per formula unit, and the results here are for another, which is antiferromagnetic, with no net moment. That doubt is from r²SCAN's search. Fe spins are opposed in all of the Fe–Fe pairs at 3.82 Å and in all at 3.86 Å. Gd spins are opposed in all of the Gd–Gd pairs at 3.74 Å and in all at 3.89 Å. The spins form (011) layers 1.2 Å apart, two up and two down. The pairs of Fe spins that O bridges at over 140° are Fe–O–Fe at 3.82 Å (147°) and 3.86 Å (147°), all opposed. The moments within atomic spheres, whose radii are about 0.4 of each atom's shortest bond and so grow with it, are Gd ±6.90, Fe ±4.06 μB. r²SCAN searched the magnetic orders from 37 collinear starts, and its best with opposed spins was then relaxed in r²SCAN0, as were parallel spins. In r²SCAN0 it lies 88 meV per Gd or Fe atom below them. In r²SCAN itself, the best order with opposed spins lies 150 meV per Gd or Fe atom below parallel spins. The parallel state has little or no gap there.", "r²SCAN had relaxed the crystal to 11.47 Å³ per atom.", "Band gap (r²SCAN0): 5.13 eV, direct, at the zone-boundary point k = (0, 0.5, 0.5). On this structure r²SCAN's gap is 1.67 eV, and direct. Here k is in the reciprocal axes of the conventional cell."]}, "run_times": {"this_calculation": ["r²SCAN single point, 8 runs (20 atoms, spin-polarised): from 23 s (24 k-points) to 71 s (72 k-points, light settings) on 4 vCPUs, summing to 6.1 min.", "r²SCAN single point, 40 runs (spin-polarised): from 12 s (20 atoms, 72 k-points, light settings) to 2.2 min (20 atoms, 180 k-points) on 16 vCPUs, summing to 23 min.", "r²SCAN relaxation, 3 runs (20 atoms, spin-polarised): from 77 s (180 k-points, 6 steps) to 3.0 min (36 k-points, 8 steps) on 16 vCPUs (AMD EPYC), summing to 5.5 min.", "r²SCAN0 single point, 4 runs (20 atoms, 24 k-points, spin-polarised): 1.8 to 3.5 min each on 16 vCPUs (AMD EPYC), summing to 9.9 min.", "PBEsol+U single point, 2 runs (20 atoms, 18 k-points, spin-polarised): 14 to 19 s each on 4 vCPUs (AMD EPYC).", "r²SCAN0 relaxation, 2 runs (20 atoms, 24 k-points, spin-polarised, 6 steps): 8.1 to 14 min each on 16 vCPUs (AMD EPYC).", "r²SCAN single point with band energies, 2 runs (20 atoms, 180 k-points, spin-polarised): 69 s (bands at 20 k-points) and 91 s (bands at 101 k-points) on 16 vCPUs (AMD EPYC).", "r²SCAN0 single point with band energies (20 atoms, 32 k-points, bands at 1 k-point, spin-polarised): 3.9 min on 16 vCPUs (Intel Xeon).", "Together these used 18 vCPU-hours."]}}